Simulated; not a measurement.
{"formula": "Rb3Na3CaBr8", "space_group": "R-3m", "property": "spin–orbit splittings at the band edges", "method": {"name": "r²SCAN with spin–orbit coupling", "program": "dft", "known_error": "In our tests on 11 semiconductors with no atom heavier than tellurium, r²SCAN's split-off energies were typically 5% under the measured ones (in Carrier and Wei, arXiv:cond-mat/0403409), while its gaps are usually too narrow, and its spin splittings have had only one test against measurement (Sakano et al., arXiv:1205.3005)."}, "notes": ["The bands, and so the gap, were made self-consistent with spin–orbit coupling, with no atom moved.", "The crystal has an inversion, which with time reversal keeps every level twofold, so no band's spins are split.", "The remaining notes are on the crystal's structure and ground state.", "The gap of a halide in r²SCAN+rVV10 is typically 25 to 35% too narrow, by our tests."], "caution": "Some of these results are doubtful; see the notes after them.", "values": {"r²SCAN_gap_without_the_coupling_eV": 5.0, "r²SCAN_gap_with_the_coupling_eV": 4.83, "valence_top_at": "Γ", "conduction_bottom_at": "Γ", "valence_spin_splitting_meV": 0, "valence_spin_splitting_coefficient_α_eV_Å": 0, "conduction_spin_splitting_meV": 0, "conduction_spin_splitting_coefficient_α_eV_Å": 0}, "structure": {"cell": {"a": 8.656, "c": 23.414}, "sites": [["Rb", "9d", 0.5, 0, 0.5], ["Na", "9e", 0.5, 0, 0], ["Ca", "3a", 0, 0, 0], ["Br", "6c", 0, 0, 0.2636], ["Br", "18h", 0.1618, 0.8382, 0.0683]], "relaxed_in": "r²SCAN+rVV10", "starting_structure": "a calculated one from the Alexandria database"}, "ground_state": {"method": "r²SCAN+rVV10", "program": "dft", "energy_above_hull_meV_per_atom": 35, "magnetic_order": "none"}, "notes_on_the_results": {"notes": ["Without the coupling, the valence edge at Γ has three levels within 117 meV. With it, the second pair of levels there lies 72 meV lower than the first, and the third 321 meV lower. The closest fit to one threefold level has a split-off energy of 266 meV. That doesn't count as a value, since without the coupling another level lies only 170 meV beyond them, and may be among those pairs.", "Without the coupling, the conduction edge isn't a threefold level that lies clear of the other bands, so it gets no split-off energy."]}, "run_times": {"this_property": ["r²SCAN single point, 2 runs (15 atoms): 8 s (25 k-points) and 14 s (108 k-points) on 4 vCPUs (Intel Xeon).", "r²SCAN single point with band energies (15 atoms, 25 k-points, bands at 35 k-points): 12 s on 16 vCPUs (Intel Xeon).", "r²SCAN single point with band energies (15 atoms, 25 k-points, bands at 3 k-points): 11 s on 4 vCPUs (Intel Xeon).", "r²SCAN+SOC single point with band energies (15 atoms, 25 k-points, with a search for the band edges over many further k-points): 19 s on 16 vCPUs (Intel Xeon).", "Together these used 10 vCPU-minutes."]}}